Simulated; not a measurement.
{"formula": "Ba6Zn5Ga", "space_group": "Cmmm", "property": "optical response and colour of a metal", "method": {"name": "r²SCAN", "program": "dft", "known_error": "In our tests on 21 metals, its reflectance near 633 nm missed the measured one by 4 percentage points in the median, but by 19 to 28 in copper, TiN and AuAl₂, and in an earlier test by 38 in VN."}, "notes": ["The spectrum is that of independent particles, without local fields or spin–orbit coupling. The free electrons' damping isn't calculated, but taken as 0.1 eV. The transitions between bands are smeared by 0.1 eV, and their lifetimes, which would smooth peaks and dips, are left out.", "A reflectance is a flat surface's at normal incidence, and the colour is that of its mirror reflection in daylight. They and ε are means over polarisations. The film is free-standing and has that mean ε, and the sunlight is AM1.5G. The sphere is far smaller than the wavelength, and a value for a range is a mean over photon energy. The dip is the lowest clear local minimum from 390 to 750 nm, and its place is only rough.", "The lowest plasmon is taken as the first energy at which ε₁ rises through zero with an ε₂ under 2, or under 5 if that zero is sharp. The strongest peak of energy loss can lie far higher."], "values": {"unscreened_plasma_energy_of_free_electrons_eV": 3.68, "least_unscreened_plasma_energy_over_polarisations_eV": 3.34, "polarisation_of_plasmon_and_onset": "along a", "lowest_plasmon_eV": 3.58, "interband_onset_eV": null, "width_of_clear_window_above_plasmon_eV": 0.0, "reflectance_percent": {"450 nm": 66, "550 nm": 62, "633 nm": 58, "650 nm": 57}, "permittivity_at_633_nm": {"ε1": -6.1, "ε2": 14}, "dip_in_reflectance": {"wavelength_nm": 700, "reflectance_percent": 56}, "interband_ε2": {"0.5 eV": 50, "0.75 eV": 33, "1 eV": 27, "1.25 eV": 18, "1.5 eV": 12, "2 eV": 14, "3 eV": 3.5, "5 eV": 2.9}, "plasmonic_quality_−ε1/ε2_at_633_nm": 0.43, "colour_CIELAB": {"L*": 83, "a*": -2, "b*": -3, "C*": 4}, "sunlight_absorbed_by_an_opaque_piece_percent": 35, "daylight_through_a_10_nm_film_percent": 34, "width_of_hyperbolic_range_eV": 0.0, "absorption_of_a_small_sphere_in_water_um2_per_um3": {"400 to 700 nm": 36, "700 to 1350 nm": 7.5}, "mean_interband_ε2_from_800_to_2500_nm": 26}, "structure": {"cell": {"a": 5.758, "b": 17.272, "c": 8.189}, "sites": [["Ba", "4k", 0, 0, 0.2502], ["Ba", "8n", 0, 0.3338, 0.2513], ["Zn", "2b", 0.5, 0, 0], ["Zn", "4i", 0, 0.1674, 0], ["Zn", "4j", 0, 0.164, 0.5], ["Ga", "2c", 0.5, 0, 0.5]], "relaxed_in": "r²SCAN", "starting_structure": "a calculated one from the Alexandria database"}, "ground_state": {"method": "r²SCAN", "program": "dft", "energy_above_hull_meV_per_atom": 43, "magnetic_order": "none"}, "notes_on_the_results": {"notes": ["The free electrons' plasma energy is 3.68 eV (3.9 along a, 3.7 along b and 3.3 along c). The plasmon is given for light polarised along a, where the crystal conducts best. With the transitions between bands, the lowest plasmon lies at 3.58 eV, where that polarisation's ε₁ rises through zero and ε₂, with the free electrons' part, is 2.4. With such a loss a zero counts only if its width is under a fifth of its energy, and this one's width is 0.54 eV. By axis, the lowest plasmons are: 3.58 eV along a, 3.57 eV along b and 3.57 eV along c.", "Up to 8 eV, the mean ε₂ of the transitions between bands has a local peak of 7.5 at 4.2 eV. For light polarised along a, the ε₂ of the transitions between bands is already over 1 at 0.3 eV, the lowest energy that is looked at, so no onset is given. It is over 1 at the plasmon, so no clear window, in which it would stay under 1, opens there.", "At 633 nm, depending on the polarisation, it reflects 57% along a, 60% along b and 58% along c, a contrast of 3 points.", "Between 0.5 and 5 eV, a small sphere of it in water absorbs with its most prominent peak at 3.32 eV, where its cross-section for each volume is 128 μm² per μm³ and ε is −2.6 + 2.4i. By 5 eV that cross-section has risen further, to 167. The sphere's plasmon needs ε₁ near −3.5 and a small ε₂."]}, "run_times": {"this_property": ["r²SCAN single point with independent-particle optics (12 atoms, 144 k-points, 207 bands, k·p interpolation between the k-points): 3.0 min on 4 vCPUs (AMD EPYC)."]}}